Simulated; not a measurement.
{"formula": "Ca4Ni3(CN)2C", "space_group": "C2/m", "property": "optical response and colour of a metal", "method": {"name": "r²SCAN", "program": "dft", "known_error": "In our tests on 21 metals, its reflectance near 633 nm missed the measured one by 4 percentage points in the median, but by 19 to 28 in copper, TiN and AuAl₂, and in an earlier test by 38 in VN."}, "notes": ["The spectrum is that of independent particles, without local fields or spin–orbit coupling. The free electrons' damping isn't calculated, but taken as 0.1 eV. The transitions between bands are smeared by 0.1 eV, and their lifetimes, which would smooth peaks and dips, are left out.", "A reflectance is a flat surface's at normal incidence, and the colour is that of its mirror reflection in daylight. They and ε are means over polarisations. The film is free-standing and has that mean ε, and the sunlight is AM1.5G. The sphere is far smaller than the wavelength, and a value for a range is a mean over photon energy.", "The lowest plasmon is taken as the first energy at which ε₁ rises through zero with an ε₂ under 2, or under 5 if that zero is sharp. The strongest peak of energy loss can lie far higher. Over 8 eV ε₁ often grazes zero, so the plasmon can be many eV wide, and another zero could have counted. Its energy hasn't been tested against measurement."], "values": {"unscreened_plasma_energy_of_free_electrons_eV": 1.71, "least_unscreened_plasma_energy_over_polarisations_eV": 1.02, "polarisation_of_plasmon_and_onset": "in the direction in which the crystal conducts best", "lowest_plasmon_eV": 14.07, "interband_onset_eV": null, "reflectance_percent": {"450 nm": 35, "550 nm": 36, "633 nm": 42, "650 nm": 44}, "permittivity_at_633_nm": {"ε1": 0.25, "ε2": 7.1}, "interband_ε2": {"0.5 eV": 53, "0.75 eV": 16, "1 eV": 5.0, "1.25 eV": 8.5, "1.5 eV": 20, "2 eV": 7.0, "3 eV": 5.8, "5 eV": 3.8}, "colour_CIELAB": {"L*": 67, "a*": 5, "b*": 2, "C*": 5}, "sunlight_absorbed_by_an_opaque_piece_percent": 58, "daylight_through_a_10_nm_film_percent": 52, "width_of_hyperbolic_range_eV": 0.4, "absorption_of_a_small_sphere_in_water_um2_per_um3": {"400 to 700 nm": 23, "700 to 1350 nm": 5.7}, "mean_interband_ε2_from_800_to_2500_nm": 17}, "structure": {"cell": {"a": 11.462, "b": 3.695, "c": 9.014, "beta": 111.34}, "sites": [["Ca", "4i", 0.1058, 0, 0.4092], ["Ca", "4i", 0.2639, 0, 0.8367], ["Ni", "2a", 0, 0, 0], ["Ni", "4i", 0.4517, 0, 0.1711], ["C", "2b", 0, 0.5, 0], ["C", "4i", 0.3865, 0, 0.3191], ["N", "4i", 0.3028, 0, 0.3826]], "relaxed_in": "r²SCAN", "starting_structure": "a calculated one, made by putting other elements into a structure from the Materials Project or the Crystallography Open Database and relaxing it with the learned potential PET-OMat"}, "ground_state": {"method": "r²SCAN", "program": "dft", "energy_above_hull_meV_per_atom": 72, "magnetic_order": "none"}, "notes_on_the_results": {"notes": ["The free electrons' plasma energy is 1.71 eV (2.5 at 25° from c, 1.2 along b and 1.0 at 46° from a). The plasmon is given for light polarised in the direction in which the crystal conducts best. That polarisation's ε₁ first rises through zero at 0.32 eV, but with an ε₂ of 136 that is too damped to count as a plasmon. The lowest zero that is sharp, or has little loss, is the plasmon at 14.07 eV.", "Up to 8 eV, the mean ε₂ of the transitions between bands has local peaks of 21 at 1.5 eV and 4.1 at 7.1 eV. For light polarised in the direction in which the crystal conducts best, the ε₂ of the transitions between bands is already over 1 at 0.3 eV, the lowest energy that is looked at, so no onset is given. A clear window, in which it stays under 1 just above the plasmon, is looked for only where the plasmon lies under 5 eV.", "At 633 nm, by axis, ε is −3.5 + 6.1i along b, −2.8 + 12i at 23° from c and 7.0 + 3.6i at 45° from a. Depending on the polarisation, the reflectance runs from 24 to 50%, a contrast of 26 points.", "Between 0.5 and 5 eV, a small sphere of it in water absorbs with its most prominent peak at 3.12 eV, where its cross-section for each volume is 38 μm² per μm³ and ε is −2.4 + 5.2i for the polarisation that absorbs most. By 5 eV that cross-section has risen further, to 49. The sphere's plasmon needs ε₁ near −3.5 and a small ε₂.", "From 0.70 eV to 1.10 eV the crystal is hyperbolic: ε₁ is negative for one polarisation and positive for another, and in both larger in size than ε₂. The loss matters least at 0.94 eV, where ε is −25 + 6.5i at 19° from c and 7.2 + 2.4i at 40° from a. Its lower end is set by the positive ε₁, and just beyond it ε is 4.4 + 4.5i at 42° from a. Its upper end is set by the negative ε₁, and just beyond it ε is −5.7 + 6.5i at 16° from c."]}, "run_times": {"this_property": ["r²SCAN single point with independent-particle optics (12 atoms, 400 k-points, 149 bands, k·p interpolation between the k-points): 51 s on 16 vCPUs (AMD EPYC)."]}}